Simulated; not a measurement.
{"formula": "TlZrTaO6", "space_group": "P4_2nm", "property": "effective masses", "method": {"name": "r²SCAN without spin–orbit coupling or phonons, as the bare bands' conductivity masses, averaged over each edge's carriers at 300 K", "program": "The DFT code and BoltzTraP2 26.3.1", "known_error": "In our tests against HSE06 with spin–orbit coupling, r²SCAN's mean masses were 8% off for the electrons of 12 semiconductors and 13% off for the holes of nine, which were mostly too light."}, "notes": ["A carrier's mass is the harmonic mean over directions.", "The distance to the next band is the least at one k-point, among the states within 0.1 eV of the edge.", "Spin–orbit coupling on its heavy atoms can change the masses markedly.", "The remaining notes are on the crystal's structure and ground state.", "The gap in r²SCAN is typically 20 to 30% too narrow, by our tests."], "values": {"electron_mass_mₑ": 0.86, "electron_masses_by_direction_mₑ": {"in the ab plane": 1.0, "along c": 0.64}, "electron_density_of_states_mass_mₑ": 0.85, "effective_density_of_conduction_states_at_300_K_per_cm3": 2e+19, "conduction_bottom_at": "Γ", "distance_to_the_next_conduction_band_eV": 0.64, "hole_mass_mₑ": 2.2, "hole_masses_by_direction_mₑ": {"in the ab plane": 2.1, "along c": 2.5}, "hole_density_of_states_mass_mₑ": 2.1, "effective_density_of_valence_states_at_300_K_per_cm3": 7.5e+19, "valence_top_at": "Γ", "distance_to_the_next_valence_band_eV": 0.21}, "structure": {"cell": {"a": 4.898, "c": 9.749}, "sites": [["Tl", "2a", 0, 0, 0], ["Zr", "2a", 0, 0, 0.3309], ["Ta", "2a", 0, 0, 0.666], ["O", "4c", 0.1815, 0.1815, 0.5064], ["O", "4c", 0.1994, 0.1994, 0.8129], ["O", "4c", 0.2133, 0.2133, 0.1775]], "relaxed_in": "r²SCAN", "starting_structure": "a calculated one from the Alexandria database"}, "ground_state": {"method": "r²SCAN", "program": "dft", "energy_above_hull_meV_per_atom": 57, "magnetic_order": "none"}, "run_times": {"this_property": ["r²SCAN single point with band energies, 2 runs (18 atoms, 75 k-points): 29 s (bands at 32 k-points) and 31 s (bands at 9 k-points) on 4 vCPUs (Intel Xeon).", "r²SCAN single point with band energies, 4 runs (18 atoms, 75 k-points): from 15 s (bands at 79 k-points) to 39 s (bands at 320 k-points) on 16 vCPUs (Intel Xeon), summing to 1.7 min.", "BoltzTraP2, band interpolation and Boltzmann transport (18 atoms, 6 bands, 187 irreducible k-points): 8 s on 4 vCPUs (Intel Xeon).", "Together these used 31 vCPU-minutes."]}}